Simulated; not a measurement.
{"formula": "AgAlSe2", "space_group": "P3m1", "property": "band gap under pressure", "method": {"name": "r²SCAN, from cells of slightly less and more volume with the shape and atoms relaxed, at 0 K", "program": "dft", "known_error": "In our tests of r²SCAN on nine mostly stiff crystals without moments, the gap's dE/d ln V was on average 1.0 eV from the measured one and its dE/dP 7 meV per GPa, though a soft crystal's error per GPa can be many times that."}, "notes": ["The remaining notes are on the crystal's structure and ground state.", "r²SCAN puts Cu's and Ag's filled d levels too high, so such a compound's gap is typically 0.6 to 1.1 eV too narrow, and can close."], "structure": {"cell": {"a": 3.724, "c": 7.131}, "sites": [["Ag", "1a", 0, 0, 0], ["Al", "1b", "1/3", "2/3", 0.4596], ["Se", "1a", 0, 0, 0.6438], ["Se", "1c", "2/3", "1/3", 0.2499]], "relaxed_in": "r²SCAN", "starting_structure": "a calculated one from the Alexandria database"}, "values": {"gap_slope_with_pressure_meV_per_GPa": 45.2, "gap_slope_with_log_volume_eV": -3.12, "least_direct_gap_slope_with_log_volume_eV": -3.01, "hydrostatic_bulk_modulus_GPa": 69.2}, "ground_state": {"method": "r²SCAN", "program": "dft", "energy_above_hull_meV_per_atom": 96, "band_gap_eV": 1.47, "magnetic_order": "none"}, "notes_on_the_results": {"notes": ["With 2% less and more volume (steps of 0.02 in ln V), and the shape and atoms relaxed, the pressure changes by +1.45 and −1.32 GPa, which is a bulk modulus of 69.2 GPa. Each 1% of volume changes a by 0.39% and c by 0.23%.", "The r²SCAN gap changes by +62 meV when squeezed and by −63 meV when stretched, so dE/d ln V is −3.12 eV and dE/dP is 45.2 meV per GPa.", "The least direct gap changes by +60 meV when squeezed and by −61 meV when stretched, so its dE/d ln V is −3.01 eV and its dE/dP is 43.5 meV per GPa.", "The remaining notes are on the crystal's structure and ground state.", "The crystal lies 96 meV per atom above another structure of this formula, a measured one (COD 1509160) in space group I-42d."]}, "run_times": {"this_property": ["r²SCAN relaxation in a fixed cell, 5 runs (4 atoms, 576 k-points): from 10 s (1 step) to 25 s (4 steps) on 4 vCPUs (AMD EPYC), summing to 84 s.", "r²SCAN single point with band energies, 3 runs (4 atoms, 144 k-points, bands at 53 k-points): 6 to 7 s each on 4 vCPUs (AMD EPYC), summing to 19 s.", "Together these used 6.9 vCPU-minutes."]}}